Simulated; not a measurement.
{"material": "amorphous Sr₀.₇Si₀.₃O₁.₃ on GaN", "family": "amorphous insulators on GaN and silicon carbide", "design": {"channel": "GaN", "host": "Sr", "guest": "Si", "share": 0.3, "nitrogen": 0}, "what": "one periodic stack of amorphous Sr₀.₇Si₀.₃O₁.₃ and GaN(0001), with two interfaces", "formula": "Ga120Sr35H18N120O74Si15", "method": "Quenched from the melt with the learned potential PET-MAD, and partly relaxed in r²SCAN with the channel's inner planes held. The barriers use this stack's line-up, HSE06 edges for the channel, and dielectric-dependent PBE0 edges for the vibrating glass. The channel is two mirrored halves, whose backs are capped with hydrogen and face each other across a gap.", "check_against_measurements": {"summary": "Barriers for holes were compared with 18 photoemission values from three groups, mostly of simple oxides on GaN. A change of insulator within one group's values was 0.63 eV off, against 1.03 eV for predicting no change, but among the metal oxides alone it was hardly better than predicting no change. Barriers for electrons failed the same check (1.6 eV off, no better than no change), and oxynitrides, the interface's own dipole and the other properties are unchecked.", "properties": {"barrier for holes": {"bar": "missed, with an error in a change of 0.63 eV, where 0.5 was allowed and predicting no change gives 1.03", "least_change_taken_as_resolved": "0.65 eV"}}, "failed": {"barrier for electrons": "an error in a change of 1.63 eV, against a bar of 0.50 and 1.60 for predicting no change"}}, "known_limit": "Against 12 measured cases on GaN and SiC, ten of this method's conduction edges were within about 0.8 eV, as often high as low. MgO's was about 3 eV too low, and that of an oxide of Al and Ti 1.5 eV too high. So a change in the barrier for electrons between insulators was no better than predicting none.", "caveats": ["By our own rule, a cell is partly crystallised if its cations' strongest Bragg peak is over half a perfect crystal's. Glassy ones have 0.15 to 0.4 of it, and some lie between.", "The hybrid's gaps of these glasses can miss those of real films by about 2 eV either way. Silica's is 9.9 eV against a measured 8.9 (Afanas'ev and Stesmans, 2000), and MgO's barriers on GaN are 2.3 eV for holes and 0.1 for electrons, against a measured 1.2 and 2.8 (Supardan and colleagues, 2019)."], "quench_ps": 13.8, "partly_crystallised": false, "strongest_bragg_peak_of_the_cations": 0.19, "barriers_ev": {"electrons": 1.555, "holes": 1.057}, "r2scan_gap_at_one_k_point_ev": 2.277, "largest_force_left_ev_angstrom": 0.047, "structure_from_learned_potential": {"lattice_angstrom": [[9.567, 5.524, 0.0], [-9.567, 5.524, 0.0], [0.0, 0.0, 50.666]], "sites_fractional": [["Ga", 0.0022, 0.5051, 0.5529], ["Ga", 0.1686, 0.8334, 0.5532], ["Ga", 0.0011, 0.0013, 0.5548], ["Ga", 0.1605, 0.333, 0.5561], ["Ga", 0.3324, 0.6623, 0.551], ["Ga", 0.3367, 0.1663, 0.5565], ["Ga", 0.4991, 0.4951, 0.5555], ["Ga", 0.6712, 0.8303, 0.5528], ["Ga", 0.5003, 0.9978, 0.5459], ["Ga", 0.6708, 0.3317, 0.5566], ["Ga", 0.8365, 0.6685, 0.5559], ["Ga", 0.8312, 0.1598, 0.5524], ["N", 0.1685, 0.6683, 0.5395], ["N", 0.3338, 0.9993, 0.5407], ["N", 0.1687, 0.1676, 0.5427], ["N", 0.3316, 0.4949, 0.5413], ["N", 0.5029, 0.8309, 0.5407], ["N", 0.5035, 0.3303, 0.5423], ["N", 0.6663, 0.6624, 0.5415], ["N", 0.8354, 0.997, 0.5399], ["N", 0.6672, 0.1652, 0.5406], ["N", 0.8333, 0.5, 0.5417], ["N", 0.004, 0.8366, 0.5417], ["N", 0.9945, 0.3327, 0.5414], ["Ga", 0.1662, 0.6668, 0.5017], ["Ga", 0.331, 0.0005, 0.5018], ["Ga", 0.167, 0.167, 0.5038], ["Ga", 0.3332, 0.4976, 0.5029], ["Ga", 0.5008, 0.8314, 0.5013], ["Ga", 0.5006, 0.3329, 0.5037], ["Ga", 0.6666, 0.6649, 0.5031], ["Ga", 0.8343, 0.9996, 0.502], ["Ga", 0.669, 0.1696, 0.5017], ["Ga", 0.8329, 0.5002, 0.5033], ["Ga", 0.9995, 0.8336, 0.5031], ["Ga", 0.0003, 0.3339, 0.5028], ["N", 0.0, 0.5, 0.4899], ["N", 0.1667, 0.8333, 0.4899], ["N", 0.0, 0.0, 0.4899], ["N", 0.1667, 0.3333, 0.4899], ["N", 0.3333, 0.6667, 0.4899], ["N", 0.3333, 0.1667, 0.4899], ["N", 0.5, 0.5, 0.4899], ["N", 0.6667, 0.8333, 0.4899], ["N", 0.5, 0.0, 0.4899], ["N", 0.6667, 0.3333, 0.4899], ["N", 0.8333, 0.6667, 0.4899], ["N", 0.8333, 0.1667, 0.4899], ["Ga", 0.0, 0.5, 0.4513], ["Ga", 0.1667, 0.8333, 0.4513], ["Ga", 0.0, 0.0, 0.4513], ["Ga", 0.1667, 0.3333, 0.4513], ["Ga", 0.3333, 0.6667, 0.4513], ["Ga", 0.3333, 0.1667, 0.4513], ["Ga", 0.5, 0.5, 0.4513], ["Ga", 0.6667, 0.8333, 0.4513], ["Ga", 0.5, 0.0, 0.4513], ["Ga", 0.6667, 0.3333, 0.4513], ["Ga", 0.8333, 0.6667, 0.4513], ["Ga", 0.8333, 0.1667, 0.4513], ["N", 0.1667, 0.6667, 0.4386], ["N", 0.3333, 1.0, 0.4386], ["N", 0.1667, 0.1667, 0.4386], ["N", 0.3333, 0.5, 0.4386], ["N", 0.5, 0.8333, 0.4386], ["N", 0.5, 0.3333, 0.4386], ["N", 0.6667, 0.6667, 0.4386], ["N", 0.8333, 1.0, 0.4386], ["N", 0.6667, 0.1667, 0.4386], ["N", 0.8333, 0.5, 0.4386], ["N", 0.0, 0.8333, 0.4386], ["N", 1.0, 0.3333, 0.4386], ["Ga", 0.1667, 0.6667, 0.4], ["Ga", 0.3333, 1.0, 0.4], ["Ga", 0.1667, 0.1667, 0.4], ["Ga", 0.3333, 0.5, 0.4], ["Ga", 0.5, 0.8333, 0.4], ["Ga", 0.5, 0.3333, 0.4], ["Ga", 0.6667, 0.6667, 0.4], ["Ga", 0.8333, 1.0, 0.4], ["Ga", 0.6667, 0.1667, 0.4], ["Ga", 0.8333, 0.5, 0.4], ["Ga", 0.0, 0.8333, 0.4], ["Ga", 1.0, 0.3333, 0.4], ["N", 0.0, 0.5, 0.3874], ["N", 0.1667, 0.8333, 0.3874], ["N", 0.0, 0.0, 0.3874], ["N", 0.1667, 0.3333, 0.3874], ["N", 0.3333, 0.6667, 0.3874], ["N", 0.3333, 0.1667, 0.3874], ["N", 0.5, 0.5, 0.3874], ["N", 0.6667, 0.8333, 0.3874], ["N", 0.5, 0.0, 0.3874], ["N", 0.6667, 0.3333, 0.3874], ["N", 0.8333, 0.6667, 0.3874], ["N", 0.8333, 0.1667, 0.3874], ["Ga", 0.0, 0.5, 0.3487], ["Ga", 0.1667, 0.8333, 0.3487], ["Ga", 0.0, 0.0, 0.3487], ["Ga", 0.1667, 0.3333, 0.3487], ["Ga", 0.3333, 0.6667, 0.3487], ["Ga", 0.3333, 0.1667, 0.3487], ["Ga", 0.5, 0.5, 0.3487], ["Ga", 0.6667, 0.8333, 0.3487], ["Ga", 0.5, 0.0, 0.3487], ["Ga", 0.6667, 0.3333, 0.3487], ["Ga", 0.8333, 0.6667, 0.3487], ["Ga", 0.8333, 0.1667, 0.3487], ["N", 0.1667, 0.6667, 0.3361], ["N", 0.3333, 1.0, 0.3361], ["N", 0.1667, 0.1667, 0.3361], ["N", 0.3333, 0.5, 0.3361], ["N", 0.5, 0.8333, 0.3361], ["N", 0.5, 0.3333, 0.3361], ["N", 0.6667, 0.6667, 0.3361], ["N", 0.8333, 1.0, 0.3361], ["N", 0.6667, 0.1667, 0.3361], ["N", 0.8333, 0.5, 0.3361], ["N", 0.0, 0.8333, 0.3361], ["N", 1.0, 0.3333, 0.3361], ["H", 0.3333, 1.0, 0.316], ["H", 0.1667, 0.1667, 0.316], ["H", 0.3333, 0.5, 0.316], ["H", 0.5, 0.8333, 0.316], ["H", 0.6667, 0.6667, 0.316], ["H", 0.6667, 0.1667, 0.316], ["H", 0.8333, 0.5, 0.316], ["H", 0.0, 0.8333, 0.316], ["H", 1.0, 0.3333, 0.316], ["Ga", 0.0035, 0.506, 0.0014], ["Ga", 0.1666, 0.8399, 0.9994], ["Ga", 0.989, 0.9902, 0.9996], ["Ga", 0.1501, 0.3214, 0.9989], ["Ga", 0.3369, 0.6698, 0.0001], ["Ga", 0.3324, 0.1658, 0.9993], ["Ga", 0.4946, 0.4996, 0.9953], ["Ga", 0.685, 0.8431, 0.9962], ["Ga", 0.4987, 0.9957, 0.0011], ["Ga", 0.6701, 0.3404, 0.0018], ["Ga", 0.8374, 0.6704, 0.0012], ["Ga", 0.8345, 0.1739, 0.0077], ["N", 0.1704, 0.6736, 0.0121], ["N", 0.3352, 0.002, 0.0128], ["N", 0.1616, 0.1593, 0.0117], ["N", 0.3247, 0.4936, 0.0105], ["N", 0.5071, 0.8333, 0.0127], ["N", 0.4983, 0.3354, 0.0112], ["N", 0.6642, 0.6664, 0.0105], ["N", 0.8326, 0.0082, 0.0146], ["N", 0.6632, 0.1681, 0.0128], ["N", 0.8359, 0.5026, 0.0146], ["N", 0.0017, 0.8331, 0.014], ["N", 0.9994, 0.3404, 0.0146], ["Ga", 0.1679, 0.6686, 0.0509], ["Ga", 0.333, 0.0001, 0.0512], ["Ga", 0.1657, 0.1651, 0.0505], ["Ga", 0.3329, 0.4991, 0.0499], ["Ga", 0.5018, 0.833, 0.0507], ["Ga", 0.499, 0.3343, 0.0504], ["Ga", 0.6653, 0.6665, 0.0498], ["Ga", 0.8325, 0.9984, 0.0524], ["Ga", 0.6645, 0.1665, 0.0522], ["Ga", 0.8341, 0.5009, 0.0521], ["Ga", 0.0005, 0.8331, 0.0517], ["Ga", 0.0022, 0.3359, 0.0527], ["N", 0.0, 0.5, 0.0639], ["N", 0.1667, 0.8333, 0.0639], ["N", 0.0, 0.0, 0.0639], ["N", 0.1667, 0.3333, 0.0639], ["N", 0.3333, 0.6667, 0.0639], ["N", 0.3333, 0.1667, 0.0639], ["N", 0.5, 0.5, 0.0639], ["N", 0.6667, 0.8333, 0.0639], ["N", 0.5, 0.0, 0.0639], ["N", 0.6667, 0.3333, 0.0639], ["N", 0.8333, 0.6667, 0.0639], ["N", 0.8333, 0.1667, 0.0639], ["Ga", 0.0, 0.5, 0.1025], ["Ga", 0.1667, 0.8333, 0.1025], ["Ga", 0.0, 0.0, 0.1025], ["Ga", 0.1667, 0.3333, 0.1025], ["Ga", 0.3333, 0.6667, 0.1025], ["Ga", 0.3333, 0.1667, 0.1025], ["Ga", 0.5, 0.5, 0.1025], ["Ga", 0.6667, 0.8333, 0.1025], ["Ga", 0.5, 0.0, 0.1025], ["Ga", 0.6667, 0.3333, 0.1025], ["Ga", 0.8333, 0.6667, 0.1025], ["Ga", 0.8333, 0.1667, 0.1025], ["N", 0.1667, 0.6667, 0.1152], ["N", 0.3333, 1.0, 0.1152], ["N", 0.1667, 0.1667, 0.1152], ["N", 0.3333, 0.5, 0.1152], ["N", 0.5, 0.8333, 0.1152], ["N", 0.5, 0.3333, 0.1152], ["N", 0.6667, 0.6667, 0.1152], ["N", 0.8333, 1.0, 0.1152], ["N", 0.6667, 0.1667, 0.1152], ["N", 0.8333, 0.5, 0.1152], ["N", 0.0, 0.8333, 0.1152], ["N", 1.0, 0.3333, 0.1152], ["Ga", 0.1667, 0.6667, 0.1538], ["Ga", 0.3333, 1.0, 0.1538], ["Ga", 0.1667, 0.1667, 0.1538], ["Ga", 0.3333, 0.5, 0.1538], ["Ga", 0.5, 0.8333, 0.1538], ["Ga", 0.5, 0.3333, 0.1538], ["Ga", 0.6667, 0.6667, 0.1538], ["Ga", 0.8333, 1.0, 0.1538], ["Ga", 0.6667, 0.1667, 0.1538], ["Ga", 0.8333, 0.5, 0.1538], ["Ga", 0.0, 0.8333, 0.1538], ["Ga", 1.0, 0.3333, 0.1538], ["N", 0.0, 0.5, 0.1664], ["N", 0.1667, 0.8333, 0.1664], ["N", 0.0, 0.0, 0.1664], ["N", 0.1667, 0.3333, 0.1664], ["N", 0.3333, 0.6667, 0.1664], ["N", 0.3333, 0.1667, 0.1664], ["N", 0.5, 0.5, 0.1664], ["N", 0.6667, 0.8333, 0.1664], ["N", 0.5, 0.0, 0.1664], ["N", 0.6667, 0.3333, 0.1664], ["N", 0.8333, 0.6667, 0.1664], ["N", 0.8333, 0.1667, 0.1664], ["Ga", 0.0, 0.5, 0.205], ["Ga", 0.1667, 0.8333, 0.205], ["Ga", 0.0, 0.0, 0.205], ["Ga", 0.1667, 0.3333, 0.205], ["Ga", 0.3333, 0.6667, 0.205], ["Ga", 0.3333, 0.1667, 0.205], ["Ga", 0.5, 0.5, 0.205], ["Ga", 0.6667, 0.8333, 0.205], ["Ga", 0.5, 0.0, 0.205], ["Ga", 0.6667, 0.3333, 0.205], ["Ga", 0.8333, 0.6667, 0.205], ["Ga", 0.8333, 0.1667, 0.205], ["N", 0.1667, 0.6667, 0.2177], ["N", 0.3333, 1.0, 0.2177], ["N", 0.1667, 0.1667, 0.2177], ["N", 0.3333, 0.5, 0.2177], ["N", 0.5, 0.8333, 0.2177], ["N", 0.5, 0.3333, 0.2177], ["N", 0.6667, 0.6667, 0.2177], ["N", 0.8333, 1.0, 0.2177], ["N", 0.6667, 0.1667, 0.2177], ["N", 0.8333, 0.5, 0.2177], ["N", 0.0, 0.8333, 0.2177], ["N", 1.0, 0.3333, 0.2177], ["H", 0.3333, 1.0, 0.2378], ["H", 0.1667, 0.1667, 0.2378], ["H", 0.3333, 0.5, 0.2378], ["H", 0.5, 0.8333, 0.2378], ["H", 0.6667, 0.6667, 0.2378], ["H", 0.6667, 0.1667, 0.2378], ["H", 0.8333, 0.5, 0.2378], ["H", 0.0, 0.8333, 0.2378], ["H", 1.0, 0.3333, 0.2378], ["O", 0.3736, 0.295, 0.8689], ["O", 0.8119, 0.0534, 0.7471], ["O", 0.8901, 0.8458, 0.6823], ["Si", 0.4852, 0.844, 0.9514], ["O", 0.5528, 0.2818, 0.8361], ["Sr", 0.7514, 0.7284, 0.7343], ["O", 0.2968, 0.9913, 0.9199], ["O", 0.9543, 0.3362, 0.659], ["O", 0.1566, 0.8729, 0.9635], ["O", 0.0005, 0.22, 0.8327], ["Si", 0.8188, 0.9858, 0.6014], ["O", 0.8457, 0.6892, 0.7799], ["O", 0.1101, 0.0582, 0.9322], ["Sr", 0.9316, 0.3451, 0.9017], ["O", 0.8754, 0.6291, 0.6533], ["Si", 0.7932, 0.6842, 0.6721], ["O", 0.5757, 0.6155, 0.7767], ["O", 0.338, 0.1431, 0.5917], ["O", 0.751, 0.8438, 0.803], ["O", 0.9371, 0.4842, 0.8622], ["O", 0.6168, 0.8342, 0.719], ["O", 0.6988, 0.6033, 0.8241], ["O", 0.3589, 0.4832, 0.6457], ["Sr", 0.3024, 0.8944, 0.8237], ["O", 0.0707, 0.2617, 0.9663], ["O", 0.1812, 0.9327, 0.7915], ["O", 0.1249, 0.3289, 0.5909], ["Sr", 0.4421, 0.6168, 0.8975], ["Sr", 0.0216, 0.8354, 0.6208], ["Sr", 0.582, 0.0205, 0.886], ["Sr", 0.0132, 0.9926, 0.8037], ["Sr", 0.2826, 0.2982, 0.6148], ["O", 0.0428, 0.5472, 0.5894], ["Sr", 0.7812, 0.3803, 0.6774], ["O", 0.7369, 0.1407, 0.9205], ["Si", 0.2143, 0.2677, 0.7102], ["O", 0.6949, 0.3144, 0.5918], ["O", 0.85, 0.5001, 0.9229], ["Sr", 0.3557, 0.7539, 0.7261], ["Sr", 0.9355, 0.2775, 0.7907], ["O", 0.4896, 0.4889, 0.5913], ["Sr", 0.3691, 0.0667, 0.7576], ["O", 0.495, 0.9847, 0.9645], ["O", 0.5122, 0.0684, 0.8017], ["Sr", 0.3517, 0.3929, 0.7643], ["Sr", 0.1776, 0.6888, 0.9305], ["Sr", 0.9393, 0.1232, 0.6726], ["Si", 0.6773, 0.0015, 0.7254], ["Si", 0.7146, 0.6832, 0.7956], ["O", 0.9737, 0.9821, 0.8518], ["Sr", 0.1626, 0.0607, 0.8849], ["O", 0.7298, 0.5743, 0.6977], ["O", 0.6884, 0.6745, 0.8949], ["O", 0.4721, 0.2814, 0.7878], ["Si", 0.4622, 0.2151, 0.8637], ["O", 0.3313, 0.1536, 0.9623], ["O", 0.3456, 0.7069, 0.964], ["Si", 0.3131, 0.8202, 0.651], ["O", 0.3274, 0.725, 0.777], ["O", 0.2961, 0.2081, 0.7277], ["O", 0.8129, 0.9934, 0.6331], ["Si", 0.5716, 0.2377, 0.805], ["O", 0.0586, 0.1715, 0.7703], ["O", 0.8479, 0.6301, 0.9661], ["Si", 0.9372, 0.1098, 0.8574], ["O", 0.7374, 0.3194, 0.7989], ["O", 0.3235, 0.6765, 0.5873], ["O", 0.1946, 0.4986, 0.9073], ["Si", 0.9772, 0.0824, 0.7447], ["Sr", 0.0684, 0.7477, 0.7618], ["Sr", 0.5012, 0.1248, 0.6192], ["O", 0.7141, 0.3545, 0.9661], ["O", 0.334, 0.7493, 0.6778], ["Sr", 0.481, 0.4274, 0.6761], ["O", 0.8563, 0.6816, 0.5909], ["Sr", 0.6872, 0.5012, 0.6164], ["O", 0.2868, 0.4362, 0.7145], ["O", 0.2425, 0.9165, 0.6541], ["O", 0.9662, 0.9948, 0.5917], ["Sr", 0.7095, 0.7934, 0.8535], ["O", 0.0167, 0.1852, 0.8851], ["O", 0.4614, 0.8276, 0.9199], ["O", 0.4416, 0.6414, 0.8529], ["O", 0.4651, 0.895, 0.6366], ["O", 0.0444, 0.1861, 0.7188], ["O", 0.4826, 0.4962, 0.9592], ["Sr", 0.746, 0.4999, 0.8807], ["Sr", 0.575, 0.8915, 0.7846], ["Sr", 0.1925, 0.4955, 0.6694], ["O", 0.6851, 0.8439, 0.5894], ["Sr", 0.9252, 0.3288, 0.6117], ["O", 0.2475, 0.4689, 0.7998], ["Si", 0.1891, 0.6792, 0.5991], ["O", 0.8664, 0.8944, 0.9726], ["O", 0.3609, 0.0476, 0.861], ["Sr", 0.2547, 0.3409, 0.9375], ["Sr", 0.1531, 0.4745, 0.8542], ["O", 0.1905, 0.8214, 0.5899], ["O", 0.9975, 0.5074, 0.9645], ["Sr", 0.1468, 0.9572, 0.6959], ["O", 0.6263, 0.8433, 0.9603], ["Si", 0.2184, 0.0136, 0.9447], ["Sr", 0.5529, 0.1845, 0.9353], ["Sr", 0.8907, 0.0671, 0.9397], ["Sr", 0.4399, 0.4543, 0.8283], ["O", 0.7673, 0.0358, 0.8599], ["Si", 0.207, 0.5899, 0.7935], ["O", 0.5829, 0.3137, 0.6514], ["O", 0.2018, 0.222, 0.6794], ["Sr", 0.6161, 0.8635, 0.6689], ["O", 0.9757, 0.9378, 0.7411], ["O", 0.6551, 0.667, 0.656], ["O", 0.728, 0.085, 0.6979], ["O", 0.5764, 0.2487, 0.887], ["O", 0.8043, 0.1141, 0.5883], ["O", 0.2264, 0.8655, 0.7282], ["Si", 0.8509, 0.4948, 0.9544], ["O", 0.0569, 0.5219, 0.7775], ["Sr", 0.8972, 0.5418, 0.8176], ["Sr", 0.4918, 0.6719, 0.6167], ["Sr", 0.706, 0.6887, 0.9414], ["O", 0.1691, 0.643, 0.821], ["O", 0.2019, 0.6804, 0.6317], ["O", 0.5538, 0.0027, 0.7424]]}, "structure_after_r2scan": {"lattice_angstrom": [[9.567, 5.524, 0.0], [-9.567, 5.524, 0.0], [0.0, 0.0, 50.666]], "sites_fractional": [["Ga", 0.0019, 0.5052, 0.5528], ["Ga", 0.1684, 0.8337, 0.553], ["Ga", 0.0013, 0.0016, 0.5546], ["Ga", 0.1608, 0.3329, 0.5562], ["Ga", 0.3319, 0.6627, 0.5511], ["Ga", 0.3367, 0.1667, 0.5563], ["Ga", 0.4993, 0.4953, 0.5555], ["Ga", 0.6715, 0.8313, 0.553], ["Ga", 0.5003, 0.9981, 0.5463], ["Ga", 0.6708, 0.332, 0.5566], ["Ga", 0.8366, 0.669, 0.5559], ["Ga", 0.8312, 0.1605, 0.5524], ["N", 0.1683, 0.6685, 0.5395], ["N", 0.3338, 0.9995, 0.5407], ["N", 0.1686, 0.168, 0.5426], ["N", 0.3318, 0.4958, 0.5414], ["N", 0.5029, 0.8311, 0.5408], ["N", 0.5037, 0.3309, 0.5422], ["N", 0.6665, 0.6635, 0.5416], ["N", 0.8353, 0.9975, 0.5399], ["N", 0.6673, 0.1654, 0.5406], ["N", 0.8335, 0.5006, 0.5417], ["N", 0.0038, 0.8368, 0.5416], ["N", 0.9949, 0.3331, 0.5414], ["Ga", 0.1661, 0.6668, 0.5017], ["Ga", 0.3312, 0.0006, 0.5019], ["Ga", 0.167, 0.1671, 0.5038], ["Ga", 0.3332, 0.4977, 0.503], ["Ga", 0.5009, 0.8315, 0.5016], ["Ga", 0.5008, 0.3331, 0.5037], ["Ga", 0.6666, 0.665, 0.5032], ["Ga", 0.8343, 0.9996, 0.5021], ["Ga", 0.6689, 0.1696, 0.5019], ["Ga", 0.8329, 0.5003, 0.5033], ["Ga", 0.9995, 0.8337, 0.5031], ["Ga", 0.0004, 0.334, 0.5029], ["N", 0.0, 0.5, 0.4899], ["N", 0.1667, 0.8333, 0.4899], ["N", 0.0, 0.0, 0.4899], ["N", 0.1667, 0.3333, 0.4899], ["N", 0.3333, 0.6667, 0.4899], ["N", 0.3333, 0.1667, 0.4899], ["N", 0.5, 0.5, 0.4899], ["N", 0.6667, 0.8333, 0.4899], ["N", 0.5, 0.0, 0.4899], ["N", 0.6667, 0.3333, 0.4899], ["N", 0.8333, 0.6667, 0.4899], ["N", 0.8333, 0.1667, 0.4899], ["Ga", 0.0, 0.5, 0.4513], ["Ga", 0.1667, 0.8333, 0.4513], ["Ga", 0.0, 0.0, 0.4513], ["Ga", 0.1667, 0.3333, 0.4513], ["Ga", 0.3333, 0.6667, 0.4513], ["Ga", 0.3333, 0.1667, 0.4513], ["Ga", 0.5, 0.5, 0.4513], ["Ga", 0.6667, 0.8333, 0.4513], ["Ga", 0.5, 0.0, 0.4513], ["Ga", 0.6667, 0.3333, 0.4513], ["Ga", 0.8333, 0.6667, 0.4513], ["Ga", 0.8333, 0.1667, 0.4513], ["N", 0.1667, 0.6667, 0.4386], ["N", 0.3333, 1.0, 0.4386], ["N", 0.1667, 0.1667, 0.4386], ["N", 0.3333, 0.5, 0.4386], ["N", 0.5, 0.8333, 0.4386], ["N", 0.5, 0.3333, 0.4386], ["N", 0.6667, 0.6667, 0.4386], ["N", 0.8333, 1.0, 0.4386], ["N", 0.6667, 0.1667, 0.4386], ["N", 0.8333, 0.5, 0.4386], ["N", 0.0, 0.8333, 0.4386], ["N", 1.0, 0.3333, 0.4386], ["Ga", 0.1667, 0.6667, 0.4], ["Ga", 0.3333, 1.0, 0.4], ["Ga", 0.1667, 0.1667, 0.4], ["Ga", 0.3333, 0.5, 0.4], ["Ga", 0.5, 0.8333, 0.4], ["Ga", 0.5, 0.3333, 0.4], ["Ga", 0.6667, 0.6667, 0.4], ["Ga", 0.8333, 1.0, 0.4], ["Ga", 0.6667, 0.1667, 0.4], ["Ga", 0.8333, 0.5, 0.4], ["Ga", 0.0, 0.8333, 0.4], ["Ga", 1.0, 0.3333, 0.4], ["N", 0.0, 0.5, 0.3874], ["N", 0.1667, 0.8333, 0.3874], ["N", 0.0, 0.0, 0.3874], ["N", 0.1667, 0.3333, 0.3874], ["N", 0.3333, 0.6667, 0.3874], ["N", 0.3333, 0.1667, 0.3874], ["N", 0.5, 0.5, 0.3874], ["N", 0.6667, 0.8333, 0.3874], ["N", 0.5, 0.0, 0.3874], ["N", 0.6667, 0.3333, 0.3874], ["N", 0.8333, 0.6667, 0.3874], ["N", 0.8333, 0.1667, 0.3874], ["Ga", 0.0, 0.5, 0.3487], ["Ga", 0.1667, 0.8333, 0.3487], ["Ga", 0.0, 0.0, 0.3487], ["Ga", 0.1667, 0.3333, 0.3487], ["Ga", 0.3333, 0.6667, 0.3487], ["Ga", 0.3333, 0.1667, 0.3487], ["Ga", 0.5, 0.5, 0.3487], ["Ga", 0.6667, 0.8333, 0.3487], ["Ga", 0.5, 0.0, 0.3487], ["Ga", 0.6667, 0.3333, 0.3487], ["Ga", 0.8333, 0.6667, 0.3487], ["Ga", 0.8333, 0.1667, 0.3487], ["N", 0.1667, 0.6667, 0.3361], ["N", 0.3333, 1.0, 0.3361], ["N", 0.1667, 0.1667, 0.3361], ["N", 0.3333, 0.5, 0.3361], ["N", 0.5, 0.8333, 0.3361], ["N", 0.5, 0.3333, 0.3361], ["N", 0.6667, 0.6667, 0.3361], ["N", 0.8333, 1.0, 0.3361], ["N", 0.6667, 0.1667, 0.3361], ["N", 0.8333, 0.5, 0.3361], ["N", 0.0, 0.8333, 0.3361], ["N", 1.0, 0.3333, 0.3361], ["H", 0.3333, 1.0, 0.316], ["H", 0.1667, 0.1667, 0.316], ["H", 0.3333, 0.5, 0.316], ["H", 0.5, 0.8333, 0.316], ["H", 0.6667, 0.6667, 0.316], ["H", 0.6667, 0.1667, 0.316], ["H", 0.8333, 0.5, 0.316], ["H", 0.0, 0.8333, 0.316], ["H", 1.0, 0.3333, 0.316], ["Ga", 0.0041, 0.5056, 0.0019], ["Ga", 0.1671, 0.8397, 0.9992], ["Ga", 0.9889, 0.9901, 0.9989], ["Ga", 0.152, 0.3216, 0.9985], ["Ga", 0.336, 0.6694, 0.0002], ["Ga", 0.333, 0.1651, 0.9991], ["Ga", 0.4944, 0.4989, 0.9949], ["Ga", 0.6816, 0.8421, 0.9968], ["Ga", 0.4988, 0.9957, 0.0012], ["Ga", 0.6706, 0.3396, 0.0018], ["Ga", 0.8378, 0.6695, 0.001], ["Ga", 0.8351, 0.1732, 0.0071], ["N", 0.1706, 0.6738, 0.0123], ["N", 0.3353, 0.0015, 0.0128], ["N", 0.1622, 0.1589, 0.0115], ["N", 0.3258, 0.4941, 0.0104], ["N", 0.506, 0.8329, 0.0129], ["N", 0.499, 0.3354, 0.011], ["N", 0.6648, 0.6662, 0.0102], ["N", 0.8323, 0.0069, 0.0143], ["N", 0.6639, 0.1677, 0.0129], ["N", 0.8362, 0.5022, 0.0146], ["N", 0.0019, 0.833, 0.0137], ["N", 0.0003, 0.3393, 0.0144], ["Ga", 0.168, 0.6689, 0.051], ["Ga", 0.3328, 0.0, 0.0511], ["Ga", 0.1657, 0.1649, 0.0503], ["Ga", 0.3328, 0.499, 0.0498], ["Ga", 0.5014, 0.8329, 0.0509], ["Ga", 0.4989, 0.3343, 0.0503], ["Ga", 0.6653, 0.6663, 0.0497], ["Ga", 0.8326, 0.9984, 0.0522], ["Ga", 0.6646, 0.1664, 0.0521], ["Ga", 0.834, 0.5009, 0.0521], ["Ga", 0.0006, 0.8332, 0.0514], ["Ga", 0.0021, 0.3357, 0.0526], ["N", 0.0, 0.5, 0.0639], ["N", 0.1667, 0.8333, 0.0639], ["N", 0.0, 0.0, 0.0639], ["N", 0.1667, 0.3333, 0.0639], ["N", 0.3333, 0.6667, 0.0639], ["N", 0.3333, 0.1667, 0.0639], ["N", 0.5, 0.5, 0.0639], ["N", 0.6667, 0.8333, 0.0639], ["N", 0.5, 0.0, 0.0639], ["N", 0.6667, 0.3333, 0.0639], ["N", 0.8333, 0.6667, 0.0639], ["N", 0.8333, 0.1667, 0.0639], ["Ga", 0.0, 0.5, 0.1025], ["Ga", 0.1667, 0.8333, 0.1025], ["Ga", 0.0, 0.0, 0.1025], ["Ga", 0.1667, 0.3333, 0.1025], ["Ga", 0.3333, 0.6667, 0.1025], ["Ga", 0.3333, 0.1667, 0.1025], ["Ga", 0.5, 0.5, 0.1025], ["Ga", 0.6667, 0.8333, 0.1025], ["Ga", 0.5, 0.0, 0.1025], ["Ga", 0.6667, 0.3333, 0.1025], ["Ga", 0.8333, 0.6667, 0.1025], ["Ga", 0.8333, 0.1667, 0.1025], ["N", 0.1667, 0.6667, 0.1152], ["N", 0.3333, 1.0, 0.1152], ["N", 0.1667, 0.1667, 0.1152], ["N", 0.3333, 0.5, 0.1152], ["N", 0.5, 0.8333, 0.1152], ["N", 0.5, 0.3333, 0.1152], ["N", 0.6667, 0.6667, 0.1152], ["N", 0.8333, 1.0, 0.1152], ["N", 0.6667, 0.1667, 0.1152], ["N", 0.8333, 0.5, 0.1152], ["N", 0.0, 0.8333, 0.1152], ["N", 1.0, 0.3333, 0.1152], ["Ga", 0.1667, 0.6667, 0.1538], ["Ga", 0.3333, 1.0, 0.1538], ["Ga", 0.1667, 0.1667, 0.1538], ["Ga", 0.3333, 0.5, 0.1538], ["Ga", 0.5, 0.8333, 0.1538], ["Ga", 0.5, 0.3333, 0.1538], ["Ga", 0.6667, 0.6667, 0.1538], ["Ga", 0.8333, 1.0, 0.1538], ["Ga", 0.6667, 0.1667, 0.1538], ["Ga", 0.8333, 0.5, 0.1538], ["Ga", 0.0, 0.8333, 0.1538], ["Ga", 1.0, 0.3333, 0.1538], ["N", 0.0, 0.5, 0.1664], ["N", 0.1667, 0.8333, 0.1664], ["N", 0.0, 0.0, 0.1664], ["N", 0.1667, 0.3333, 0.1664], ["N", 0.3333, 0.6667, 0.1664], ["N", 0.3333, 0.1667, 0.1664], ["N", 0.5, 0.5, 0.1664], ["N", 0.6667, 0.8333, 0.1664], ["N", 0.5, 0.0, 0.1664], ["N", 0.6667, 0.3333, 0.1664], ["N", 0.8333, 0.6667, 0.1664], ["N", 0.8333, 0.1667, 0.1664], ["Ga", 0.0, 0.5, 0.205], ["Ga", 0.1667, 0.8333, 0.205], ["Ga", 0.0, 0.0, 0.205], ["Ga", 0.1667, 0.3333, 0.205], ["Ga", 0.3333, 0.6667, 0.205], ["Ga", 0.3333, 0.1667, 0.205], ["Ga", 0.5, 0.5, 0.205], ["Ga", 0.6667, 0.8333, 0.205], ["Ga", 0.5, 0.0, 0.205], ["Ga", 0.6667, 0.3333, 0.205], ["Ga", 0.8333, 0.6667, 0.205], ["Ga", 0.8333, 0.1667, 0.205], ["N", 0.1667, 0.6667, 0.2177], ["N", 0.3333, 1.0, 0.2177], ["N", 0.1667, 0.1667, 0.2177], ["N", 0.3333, 0.5, 0.2177], ["N", 0.5, 0.8333, 0.2177], ["N", 0.5, 0.3333, 0.2177], ["N", 0.6667, 0.6667, 0.2177], ["N", 0.8333, 1.0, 0.2177], ["N", 0.6667, 0.1667, 0.2177], ["N", 0.8333, 0.5, 0.2177], ["N", 0.0, 0.8333, 0.2177], ["N", 1.0, 0.3333, 0.2177], ["H", 0.3333, 1.0, 0.2378], ["H", 0.1667, 0.1667, 0.2378], ["H", 0.3333, 0.5, 0.2378], ["H", 0.5, 0.8333, 0.2378], ["H", 0.6667, 0.6667, 0.2378], ["H", 0.6667, 0.1667, 0.2378], ["H", 0.8333, 0.5, 0.2378], ["H", 0.0, 0.8333, 0.2378], ["H", 1.0, 0.3333, 0.2378], ["O", 0.3883, 0.2952, 0.8695], ["O", 0.8064, 0.0432, 0.7425], ["O", 0.8915, 0.848, 0.683], ["Si", 0.4837, 0.8424, 0.9518], ["O", 0.5758, 0.303, 0.8361], ["Sr", 0.7667, 0.7568, 0.7313], ["O", 0.3062, 0.9903, 0.9196], ["O", 0.9567, 0.3385, 0.6595], ["O", 0.1608, 0.8704, 0.963], ["O", 0.0225, 0.2658, 0.8411], ["Si", 0.8213, 0.989, 0.6014], ["O", 0.8734, 0.7178, 0.7846], ["O", 0.1195, 0.0567, 0.9312], ["Sr", 0.9251, 0.3391, 0.8977], ["O", 0.8782, 0.6333, 0.6532], ["Si", 0.7949, 0.6869, 0.672], ["O", 0.6107, 0.6402, 0.7711], ["O", 0.3391, 0.145, 0.5915], ["O", 0.7568, 0.859, 0.8031], ["O", 0.9553, 0.5294, 0.8636], ["O", 0.6102, 0.838, 0.7149], ["O", 0.6889, 0.6142, 0.8228], ["O", 0.3544, 0.4835, 0.6459], ["Sr", 0.3274, 0.8969, 0.8215], ["O", 0.076, 0.2619, 0.9659], ["O", 0.2006, 0.9384, 0.7914], ["O", 0.1276, 0.3291, 0.591], ["Sr", 0.4434, 0.6176, 0.8993], ["Sr", 0.021, 0.8372, 0.6211], ["Sr", 0.583, 0.0172, 0.8861], ["Sr", 0.02, 0.9844, 0.8012], ["Sr", 0.2824, 0.2964, 0.6155], ["O", 0.042, 0.546, 0.5893], ["Sr", 0.7797, 0.3781, 0.6781], ["O", 0.7405, 0.1407, 0.9201], ["Si", 0.2208, 0.2723, 0.7113], ["O", 0.6945, 0.3146, 0.5917], ["O", 0.8558, 0.4966, 0.9231], ["Sr", 0.356, 0.7544, 0.7269], ["Sr", 0.9934, 0.3339, 0.7967], ["O", 0.4899, 0.4878, 0.5913], ["Sr", 0.3777, 0.0777, 0.7578], ["O", 0.4961, 0.9845, 0.9646], ["O", 0.5295, 0.0945, 0.8012], ["Sr", 0.3943, 0.4283, 0.7613], ["Sr", 0.1728, 0.6827, 0.9304], ["Sr", 0.9428, 0.1269, 0.6736], ["Si", 0.6722, 0.0043, 0.722], ["Si", 0.7257, 0.7027, 0.7947], ["O", 0.9908, 0.0053, 0.8495], ["Sr", 0.1764, 0.0606, 0.8838], ["O", 0.7307, 0.5783, 0.6976], ["O", 0.6896, 0.6841, 0.8948], ["O", 0.4999, 0.3111, 0.7874], ["Si", 0.4829, 0.2227, 0.8631], ["O", 0.3359, 0.1517, 0.9622], ["O", 0.3429, 0.7058, 0.9641], ["Si", 0.31, 0.8228, 0.6506], ["O", 0.3924, 0.7706, 0.788], ["O", 0.303, 0.2185, 0.7301], ["O", 0.8202, 0.0001, 0.6332], ["Si", 0.5945, 0.2627, 0.8045], ["O", 0.0241, 0.1677, 0.7737], ["O", 0.8446, 0.626, 0.9659], ["Si", 0.9527, 0.1249, 0.8599], ["O", 0.7629, 0.3409, 0.7989], ["O", 0.3223, 0.6782, 0.5873], ["O", 0.1916, 0.5007, 0.9055], ["Si", 0.9759, 0.0937, 0.7454], ["Sr", 0.0808, 0.7448, 0.7634], ["Sr", 0.4996, 0.1259, 0.6199], ["O", 0.7165, 0.3515, 0.9662], ["O", 0.3287, 0.7554, 0.6778], ["Sr", 0.4825, 0.4342, 0.6765], ["O", 0.8556, 0.6827, 0.5909], ["Sr", 0.6893, 0.5017, 0.6167], ["O", 0.3045, 0.4425, 0.7117], ["O", 0.2428, 0.9226, 0.6529], ["O", 0.9671, 0.9956, 0.5914], ["Sr", 0.71, 0.8065, 0.8526], ["O", 0.017, 0.1686, 0.89], ["O", 0.4629, 0.8266, 0.9202], ["O", 0.4382, 0.6527, 0.8547], ["O", 0.4605, 0.8936, 0.6356], ["O", 0.0549, 0.2086, 0.7215], ["O", 0.4821, 0.4954, 0.9586], ["Sr", 0.7504, 0.5123, 0.8831], ["Sr", 0.6278, 0.9581, 0.7833], ["Sr", 0.1932, 0.5021, 0.6706], ["O", 0.6853, 0.8473, 0.5897], ["Sr", 0.9285, 0.33, 0.6124], ["O", 0.2792, 0.4857, 0.7986], ["Si", 0.1871, 0.6799, 0.5991], ["O", 0.8719, 0.8982, 0.9713], ["O", 0.3868, 0.0549, 0.8594], ["Sr", 0.2527, 0.331, 0.936], ["Sr", 0.1704, 0.5195, 0.8551], ["O", 0.187, 0.8209, 0.5896], ["O", 0.9997, 0.5081, 0.9651], ["Sr", 0.1536, 0.9599, 0.6963], ["O", 0.6225, 0.8386, 0.9612], ["Si", 0.2255, 0.0116, 0.9443], ["Sr", 0.5591, 0.1844, 0.935], ["Sr", 0.9003, 0.0696, 0.9374], ["Sr", 0.441, 0.4574, 0.8299], ["O", 0.7817, 0.0526, 0.8607], ["Si", 0.2558, 0.6151, 0.789], ["O", 0.5825, 0.3156, 0.6516], ["O", 0.1994, 0.2093, 0.6815], ["Sr", 0.6157, 0.8682, 0.6667], ["O", 0.9923, 0.9584, 0.742], ["O", 0.6586, 0.6714, 0.6555], ["O", 0.7248, 0.0924, 0.6949], ["O", 0.5966, 0.2558, 0.8865], ["O", 0.8076, 0.1175, 0.5882], ["O", 0.2316, 0.8726, 0.7298], ["Si", 0.8527, 0.4923, 0.9547], ["O", 0.1807, 0.5779, 0.7601], ["Sr", 0.8874, 0.5613, 0.8208], ["Sr", 0.4886, 0.6687, 0.6165], ["Sr", 0.7093, 0.695, 0.9421], ["O", 0.1376, 0.6146, 0.8099], ["O", 0.1977, 0.682, 0.6316], ["O", 0.5571, 0.0133, 0.7401]]}, "definitions": "The barrier for holes is the channel's valence edge less the insulator's, and that for electrons is the insulator's conduction edge less the channel's. By our own rule, the glass's valence edge passes over one filled level for every 20 anions, which in oxides usually puts it 0.2 to 0.7 eV under the highest, and with nitrogen can put it further. Its conduction edge passes over up to as many empty levels that are spread over fewer than ten atoms.", "run_times": ["r²SCAN and HSE06 on the channel's crystal (4 atoms): 11 s on 16 vCPUs (Intel Xeon).", "melt, quench and vibrations of the glass with PET-MAD, 6 runs (106 atoms): 1,825 to 1,887 s each on 4 vCPUs (AMD EPYC).", "r²SCAN relaxation of the glass in the DFT code, 6 runs (106 atoms): 138 to 912 s each on 16 vCPUs (AMD EPYC, Intel Xeon).", "levels of the glass in the DFT code, once with HSE06 and twice with dielectric-dependent PBE0, 6 runs (106 atoms): 237 to 476 s each on 16 vCPUs (AMD EPYC, Intel Xeon).", "melt and quench of the insulator on the channel with PET-MAD, 10 runs (292 atoms): 533 to 1,577 s each on 16 vCPUs (AMD EPYC, Intel Xeon).", "r²SCAN relaxation of the stack in the DFT code, 10 runs (382 atoms): 424 to 1,508 s each on 16 vCPUs (AMD EPYC, Intel Xeon)."]}